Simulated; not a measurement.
{"formula": "La4Rh2Ga", "space_group": "Cc", "property": "electric field gradients and quadrupole couplings", "method": {"name": "r²SCAN", "program": "dft", "known_error": "In our tests on 74 crystals, 83 quadrupole couplings of various elements lay typically 10% from the measured ones, and within 25% four times in five, though small ones can be far off."}, "notes": ["The gradients are for atoms at rest. Vzz is the tensor's principal value of largest size. A coupling is the size of eQVzz/h, for the isotope's tabulated quadrupole moment Q (Stone, IAEA, INDC(NDS)-0833, 2021). A site's number counts its element's sites in the structure's order."], "structure": {"cell": {"a": 8.829, "b": 15.268, "c": 7.141, "beta": 127.62}, "sites": [["La", "4a", 0, 0.0311, 0], ["La", "4a", 0.0349, 0.4658, 0.8497], ["La", "4a", 0.313, 0.1827, 0.5467], ["La", "4a", 0.4702, 0.2728, 0.1735], ["Rh", "4a", 0.1788, 0.3437, 0.223], ["Rh", "4a", 0.259, 0.0907, 0.8981], ["Ga", "4a", 0.2561, 0.3685, 0.6483]], "relaxed_in": "r²SCAN", "starting_structure": "a calculated one from the Alexandria database"}, "values": {"sites": {"La1": {"Vzz_1e21_V_per_m2": -9.82, "asymmetry": 0.19, "isotope": "139La", "quadrupole_coupling_size_MHz": 48.9, "highest_NQR_line_MHz": 10.4}, "La2": {"Vzz_1e21_V_per_m2": -8.2, "asymmetry": 0.35, "isotope": "139La", "quadrupole_coupling_size_MHz": 40.9, "highest_NQR_line_MHz": 8.65}, "La3": {"Vzz_1e21_V_per_m2": -8.27, "asymmetry": 0.21, "isotope": "139La", "quadrupole_coupling_size_MHz": 41.2, "highest_NQR_line_MHz": 8.78}, "La4": {"Vzz_1e21_V_per_m2": 5.2, "asymmetry": 0.35, "isotope": "139La", "quadrupole_coupling_size_MHz": 25.9, "highest_NQR_line_MHz": 5.48}, "Rh1": {"Vzz_1e21_V_per_m2": -18.1, "asymmetry": 0.42}, "Rh2": {"Vzz_1e21_V_per_m2": 8.7, "asymmetry": 0.5}, "Ga": {"Vzz_1e21_V_per_m2": 4.96, "asymmetry": 0.66, "Vzz_axis": "at 82° to its shortest bond (to Rh)", "isotope": "69Ga", "quadrupole_coupling_size_MHz": 20.5, "highest_NQR_line_MHz": 11.0}}}, "ground_state": {"method": "r²SCAN", "program": "dft", "energy_above_hull_meV_per_atom": 30, "magnetic_order": "none"}, "notes_on_the_results": {"notes": ["By Löwdin's projections, Ga's p orbital along the axis of Vzz holds 0.77 electrons, and the two across it 0.80 each on average. These counts move charge from anions to cations, so they compare only between sites with like neighbours, and to about 0.03 electron. In our tests an imbalance of under 0.2 electron followed the gradient poorly.", "At La1, La2, La3, La4, Rh1 and Rh2, a coarser mesh of k-points may change the gradient by up to a quarter, or by 0.04 × 10²¹ V/m² where it is small."]}, "run_times": {"this_property": ["r²SCAN single point with electric field gradients, 2 runs (14 atoms): 30 s (245 k-points) and 66 s (504 k-points) on 16 vCPUs (AMD EPYC).", "r²SCAN single point (14 atoms, 245 k-points): 50 s on 16 vCPUs (AMD EPYC).", "Together these used 39 vCPU-minutes."]}}